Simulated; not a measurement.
{"formula": "SiS2", "space_group": "I-42d", "property": "point defect", "of": {"defect": "interstitial S"}, "method": {"name": "r²SCAN supercell at one k-point, searched from several starting structures in PBEsol, corrected for its size, and set against HSE06's band edges", "program": "VASP 6.6.1, with our DFT code for the band edges and the permittivity, and pydefect 0.10.1 for the correction", "known_error": "This sort of defect wasn't checked systematically, but donors' levels deeper than 0.1 eV were 0.4 eV from measured ones on average, and anion vacancies' 0.6 eV; formation energies were 0.5 eV off for Schottky and Frenkel pairs, nearly all in halides, and a like calculation of neutral oxygen vacancies was 0.8 eV off."}, "notes": ["Charges from +4 to −2 were calculated, in a supercell of 48 atoms whose images lie 11.1 Å apart. There, at one mean-value k-point, away from Γ, VASP relaxed 27 defect structures with PBEsol, and then, with r²SCAN, the best at each charge that the defect held. A relaxation stops, often at its first step in the second functional, once it is predicted to gain under 4 meV more in the first or 8 meV in the second, and that gain is counted. One that runs out of steps may have up to 50 meV left. The size correction (after Kumagai and Oba) uses a static permittivity of 6.7 to 7.7 by axis.", "The remaining notes are on the crystal's structure and ground state.", "The measured crystal that matches it was made under high pressure, and may be only metastable at normal pressure.", "A real form can lie above another if it is made at high pressure or temperature. DFT can also misrank two forms, as r²SCAN puts rutile above anatase, and hcp Co above bcc.", "The gap in r²SCAN is typically 20 to 30% too narrow, by our tests."], "caution": "Some of these results are doubtful; see the notes after them.", "values": {"host_band_gap_eV": 4.2, "stable_charges": [2, 1, 0, -2], "transition_levels": [{"charges": "+2/+1", "above_valence_band_eV": 0.59, "below_conduction_band_eV": 3.61}, {"charges": "+1/0", "above_valence_band_eV": 0.65, "below_conduction_band_eV": 3.55}, {"charges": "0/-2", "above_valence_band_eV": 3.58, "below_conduction_band_eV": 0.62}], "formation_energy_with_fermi_level_at_valence_band_top_eV": {"+3": 1.08, "+2": 0.12, "+1": 0.71, "0": 1.36, "-2": 8.53}, "formation_energy_with_fermi_level_in_mid_gap_eV": 1.36, "growth_for_these_energies": {"favours_the_defect": "most", "chemical_potentials_from_elements_at_0_K_eV": {"S": 0.0}, "in_equilibrium_with": ["elemental S"]}, "opposite_growth": {"chemical_potentials_from_elements_at_0_K_eV": {"S": -1.11}, "in_equilibrium_with": ["elemental Si"], "adds_to_formation_energy_eV": 1.11}, "unpaired_electrons": {"+2": 0, "+1": 1, "0": 0, "-2": 0}}, "structure": {"cell": {"a": 5.553, "c": 8.7}, "sites": [["Si", "4a", 0, 0, 0], ["S", "8d", 0.2177, 0.25, 0.125]], "relaxed_in": "r²SCAN", "starting_structure": "a measured one from the Crystallography Open Database"}, "ground_state": {"method": "r²SCAN", "program": "our DFT code", "energy_above_hull_meV_per_atom": 22, "magnetic_order": "none"}, "notes_on_the_results": {"notes": ["Aligned by the mean electrostatic potential, HSE06's valence-band top lies 0.46 eV below r²SCAN's, and its conduction-band bottom 0.19 eV above r²SCAN's, whose gap is 3.56 eV with the supercell's settings. Unless it is said below, a deep level stays put while those edges move, so its depth changes by that edge's shift.", "The level (0/−2) takes more than one electron at once (negative U), and there the charge −1 lies 0.37 eV higher with its hole self-trapped (and its self-interaction taken out).", "At a charge of −2, it has 2 Si at 2.17 to 2.20 Å, and one S atom has moved 1.5 Å away from it. At a charge of 0, it has 1 S at 2.06 Å and 1 Si at 2.14 Å, and one S atom has moved 1.0 Å away from it. At a charge of +1, with one unpaired electron and 63% of the atoms' spin on two S, it has 1 S at 2.01 Å and 1 Si at 2.20 Å, and one S atom has moved 1.0 Å away from it. At a charge of +2, it has 2 S at 2.08 to 2.11 Å.", "The following capture's numbers are only for information, and aren't settled, since one of its two states is never stable. At a charge of −1 the defect can capture an electron from the conduction-band bottom, which frees 0.99 eV. The atoms then move, by 3.6 amu^½ Å in mass-weighted distance, and give 0.72 eV to phonons, so the emission peaks at 0.27 eV. Of that relaxation, 0.08 eV is the correction for the cell's size, mostly for the ions' polarisation beyond it. The motion and its forces are only those within the cell. By the forces that set off that motion, the phonons' mean energy is 40 meV, and so the Huang–Rhys factor is 18. That makes the band 0.40 eV wide at half its height in the cold, and 0.49 eV at 300 K. The two states' parabolas cross 0.03 eV up, which is the classical barrier to capture without light. Any error in HSE06's gap passes into these energies. This capture is at the level (−1/−2), 3.22 eV above the valence-band top and 0.99 eV below the conduction-band bottom. That isn't among the levels above, since the state at a charge of −1 misses being stable by 0.37 eV where it comes nearest. In that state the hole traps itself. It is shared by two S, which close from 2.89 to 2.62 Å and hold 40% and 38% of its orbital.", "With the Fermi level at the valence-band top, the formation energy is 2.11 eV at a charge of +4 and 5.31 eV at −1. By these runs those charges are never stable, and in a larger cell the defect may not keep +4.", "At a charge of +3, where it isn't stable, the last carriers may be the band's own, which only so small a cell holds near the defect. The size correction reaches 2.7 eV, so the energy at a charge of +3 is less sure. The charge +1 is stable by only 0.03 eV, which is within this method's error, so it may not be stable at all. Each charge's spin was chosen in PBEsol, at a k-point that splits degenerate levels, so a higher one may be the true one. Only the nearest neighbours are listed, so longer bonds may be left out. HSE06 often makes so wide a gap too narrow, by a few tenths of an eV or, in the widest, by over 2 eV, so levels may lie further from one edge or both than is given, and one just inside the true gap may be missed. The edges' error also passes into the formation energies of charged states, and of those with a shallow or localised carrier.", "The remaining notes are on the crystal's structure and ground state.", "The crystal lies 22 meV per atom above another structure of this formula, one built by analogy with a form of GeS₂, in space group P2_1/c, whose strongest bonds, judged by their lengths, form layers."]}, "run_times": {"this_property": ["Our DFT code, r²SCAN single point (6 atoms, 75 k-points): 5 s on 4 vCPUs (AMD EPYC).", "Our DFT code, HSE06 single point with band energies (6 atoms, 75 k-points, bands at 2 k-points): 17 s on 16 vCPUs (AMD EPYC).", "Our DFT code, r²SCAN single point with band energies (6 atoms, 128 k-points, bands at 4 k-points): 5 s on 4 vCPUs (AMD EPYC).", "Our DFT code, r²SCAN DFPT Γ-point phonons, permittivity and Born charges with their ground state (6 atoms, 75 k-points, further k-points of its own for the field's response): 19 s on 4 vCPUs (AMD EPYC).", "pydefect, finite-size charge corrections, 34 runs: 2 s each on 4 vCPUs (Intel Xeon), summing to 68 s.", "Its runs, timed or not, include those on the perfect crystal, and any on an element, but not those behind its hull of competing phases."]}}